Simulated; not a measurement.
{"formula": "NiSc7Br12", "space_group": "R-3", "property": "dielectric response", "method": {"name": "PBEsol+U (U = 6.2 eV on Ni) perturbation theory, at 0 K", "program": "dft", "known_error": "In our tests of PBEsol on magnetic insulators, nearly all with a U, the electronic permittivity was typically 17% above the measured one (17 crystals, whose mean errors ran from 5 to 40%), and the static one typically 15% off, mostly too high, and at worst by about 43% (19, many measured at room temperature)."}, "notes": ["The remaining notes are on the crystal's structure and ground state.", "Without a U, the gap in r²SCAN+rVV10 of a compound with moments on an open d shell can be several times too narrow.", "r²SCAN+rVV10 can choose the wrong magnetic order, or give one to a crystal that really has none."], "caution": "The crystal's structure or ground state is in some doubt; see the notes after the results.", "structure": {"cell": {"a": 13.79, "c": 9.422}, "sites": [["Ni", "3a", 0, 0, 0], ["Sc", "3b", 0, 0, 0.5], ["Sc", "18f", 0.0451, 0.1616, 0.8521], ["Br", "18f", 0.0213, 0.5861, 0.6607], ["Br", "18f", 0.0518, 0.1815, 0.3364]], "relaxed_in": "r²SCAN+rVV10", "starting_structure": "a calculated one from the Materials Project"}, "values": {"static_permittivity": null, "electronic_permittivity": null, "ionic_permittivity": null, "refractive_index": null, "principal_refractive_indices": null, "birefringence": null, "reflectance_below_the_gap": null, "electronic_polarisability_Å3_per_formula_unit": null, "static_permittivity_tensor": null, "electronic_permittivity_tensor": null, "born_charges_e": null, "infrared_active_frequencies_cm-1": null, "permittivity_that_each_adds": null, "other_optical_frequencies_cm-1": null, "highest_polar_longitudinal_frequency_cm-1": null}, "ground_state": {"method": "r²SCAN+rVV10", "program": "dft", "energy_above_hull_meV_per_atom": 0, "magnetic_order": "ferromagnetic", "kind_of_order_is_decided_in_this_method": false}, "notes_on_the_results": {"notes": ["No permittivity is given. In r²SCAN+rVV10 the gap is under 0.3 eV, so the crystal was relaxed again in PBEsol+U, with a U of 6.2 eV on Ni. These results are for that crystal, and the structure that is given is the one from which it began. The new cell is 1.9% smaller. In PBEsol+U the crystal has no gap, so it screens a steady field completely.", "The remaining notes are on the crystal's structure and ground state.", "The magnetic order is undecided, since the lowest states are too close to rank with confidence. The spins lie 8.6 Å or more apart and hardly couple, so they would be paramagnetic at all but the lowest temperatures."]}, "run_times": {"this_property": ["r²SCAN+U+rVV10 single point, 3 runs (20 atoms, spin-polarised): from 10 s (3×3×3 k-mesh) to 39 s (128 k-points) on 16 vCPUs (Intel Xeon), summing to 73 s.", "r²SCAN+U+rVV10 relaxation (20 atoms, 54 k-points, spin-polarised, 3 steps): 21 s on 16 vCPUs (Intel Xeon).", "PBEsol+U single point (20 atoms, 3×3×3 k-mesh, spin-polarised): 11 s on 4 vCPUs (Intel Xeon).", "PBEsol+U single point (20 atoms, 6×6×6 k-mesh, spin-polarised): 29 s on 16 vCPUs (Intel Xeon).", "PBEsol+U relaxation, 2 runs (20 atoms, spin-polarised): 16 s (100 k-points, 2 steps) and 23 s (54 k-points, 5 steps) on 16 vCPUs (Intel Xeon).", "PBEsol+U single point with band energies, 5 runs (20 atoms, 6×6×6 k-mesh, spin-polarised): from 30 s (bands at 30 k-points) to 53 s (bands at 97 k-points) on 16 vCPUs (Intel Xeon), summing to 3.3 min.", "Together these used 97 vCPU-minutes."]}}